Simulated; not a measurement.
{"material": "monolayer InSe on Ti(11-20)", "family": "contacts to monolayer semiconductors", "design": {"channel": "InSe", "contact": "Ti", "face": "(11-20)"}, "system": "monolayer InSe on Ti(11-20)", "channel": "InSe", "contact": "Ti", "contact_structure": "hcp", "contact_face": "(11-20)", "method": "One unstrained sheet on a slab of the contact, relaxed in r²SCAN+rVV10 by our DFT code, with 0.1 eV of Gaussian smearing, from a structure that the learned potential PET-MAD had chosen and relaxed. The free sheet's HSE06 band edges, with spin–orbit shifts from r²SCAN in VASP, are placed by the electrostatic potential at the sheet's innermost atoms. The values are the cells' weighted mean.", "check_against_measurements": {"summary": "Against published spectra of 18 monolayers on clean conductors (such as those of Bruix et al.), hole barriers were 0.20 eV off (root mean square, and 0.64 at worst), and the change from one channel to another 0.13 eV off, while three monolayer transistors' electron barriers (Xing et al. and Liu et al.) were 0.16 to 0.63 eV under the calculated ones. The change from one contact to another is much less sure: in those spectra it was 0.23 eV off, no better than predicting no change (0.20), and in devices, mostly of thicker flakes that were calculated as one sheet, it was 0.34 eV off against 0.42, a gain that rests on one laboratory's series, with only 5 of 14 large calculated changes measured at half their size or more. One more measured contact gave no result, as its relaxation didn't settle. A later comparison, with one spectrum each of MoSSe, WSSe, PtTe₂, phosphorene, arsenene and PbI₂ (such as that of Sakano et al.), was worse: their hole barriers were 0.38 eV off (0.73 for phosphorene), and a change of channel 0.41 eV, against 0.73 for predicting none. Beyond those, only the dichalcogenides of Mo and W, PtSe₂, InSe and GaSe were compared. The other properties, the metallic compounds and most of the other contacts weren't.", "properties": {"electron barrier": {"bar": "missed, with an error of 0.23 eV in a change of contact in spectra, against 0.20 for predicting no change, though it met the bar in devices and, over all the spectra, for a change of channel", "least_change_taken_as_resolved": "0.45 eV"}, "hole barrier": {"bar": "missed, with an error of 0.23 eV in a change of contact in spectra, against 0.20 for predicting no change, though it met the bar in devices and, over all the spectra, for a change of channel", "least_change_taken_as_resolved": "0.45 eV"}}, "failed": {"a barrier's change between two contacts, against spectra": "an error in a change of 0.23 eV, against a bar of 0.40 and 0.20 for predicting no change, though it beat that against devices"}}, "limits": "This is an ideal, clean and static contact to an undoped sheet, unlike a metal that is evaporated straight onto one. The free sheet's edges are moved rigidly, which leaves out the contact's screening of the gap and the mixing of their states. Barriers read from transistors can be far lower. Only pure Fe, Co and Ni have spin, and no charge density wave is looked for, though a contact's free top layer can relax into one. The sheet can shift one thin slab's work function by up to about 0.3 eV.", "caution": "Some of these results are doubtful; see the notes after them.", "definitions": "The electron barrier is the sheet's conduction edge less the Fermi level, and the hole barrier the Fermi level less its valence edge. The spacing is between the two facing planes of atoms. The work of separation parts the two without letting either relax.", "free_sheet": {"structure": "GaSe type", "lattice_A": [4.007, 4.007], "ionisation_energy_eV": 6.473, "electron_affinity_eV": 4.061}, "values": {"electron_barrier_eV": 0.99, "hole_barrier_eV": 1.422, "work_function_of_slab_underside_eV": 3.308, "vacuum_level_change_on_adding_sheet_eV": 1.943, "rigid_work_of_separation_J_per_m2": 5.897, "spacing_between_outer_planes_A": 1.015}, "cells": [{"contact_thickness": "6 planes", "contact_strains": [0.0166, -0.0003], "area_A2": 166.87, "weight": 0.5, "values": {"electron_barrier_eV": 0.987, "hole_barrier_eV": 1.425, "work_function_of_slab_underside_eV": 3.299, "vacuum_level_change_on_adding_sheet_eV": 1.948, "rigid_work_of_separation_J_per_m2": 5.894, "spacing_between_outer_planes_A": 1.013}, "largest_force_eV_per_A": 0.032, "structure_from_learned_potential": {"cell_A": [[-2.004, 10.411, 0.0], [-16.029, 0.0, 0.0], [0.0, 0.0, 28.917]], "symbols": ["In", "In", "Se", "Se", "In", "In", "Se", "Se", "In", "In", "Se", "Se", "In", "In", "Se", "Se", "In", "In", "Se", "Se", "In", "In", "Se", "Se", "In", "In", "Se", "Se", "In", "In", "Se", "Se", "In", "In", "Se", "Se", "In", "In", "Se", "Se", "In", "In", "Se", "Se", "In", "In", "Se", "Se", "Ti", "Ti", "Ti", "Ti", "Ti", "Ti", "Ti", "Ti", "Ti", "Ti", "Ti", "Ti", "Ti", "Ti", "Ti", "Ti", "Ti", "Ti", "Ti", "Ti", "Ti", "Ti", "Ti", "Ti", "Ti", "Ti", "Ti", "Ti", "Ti", "Ti", "Ti", "Ti", "Ti", "Ti", "Ti", "Ti", "Ti", "Ti", "Ti", "Ti", "Ti", "Ti", "Ti", "Ti", "Ti", "Ti", "Ti", "Ti", "Ti", "Ti", "Ti", "Ti", "Ti", "Ti", "Ti", "Ti", "Ti", "Ti", "Ti", "Ti", "Ti", "Ti", "Ti", "Ti", "Ti", "Ti", "Ti", "Ti", "Ti", "Ti", "Ti", "Ti", "Ti", "Ti", "Ti", "Ti", "Ti", "Ti", "Ti", "Ti", "Ti", "Ti", "Ti", "Ti"], "positions_A": [[-27.504, 9.348, 20.082], [-28.568, 9.122, 17.487], [-27.419, 11.54, 21.571], [-28.128, 10.922, 15.156], [-29.627, 12.798, 20.831], [-29.793, 11.797, 18.146], [-29.571, 15.228, 21.786], [-29.895, 13.803, 15.211], [-31.55, 16.234, 20.273], [-31.376, 14.31, 18.129], [-31.492, 18.586, 21.427], [-31.636, 16.779, 15.226], [-23.482, 9.357, 19.625], [-23.118, 9.468, 16.57], [-23.52, 11.472, 21.327], [-25.018, 12.45, 15.235], [-25.493, 12.832, 20.228], [-27.002, 12.943, 17.644], [-25.558, 15.099, 21.59], [-26.647, 15.504, 15.34], [-27.575, 16.087, 20.182], [-28.835, 15.952, 17.553], [-27.395, 18.588, 21.069], [-28.397, 18.441, 15.344], [-19.491, 9.333, 20.22], [-20.237, 9.486, 17.468], [-19.544, 11.551, 21.647], [-19.938, 11.287, 15.176], [-21.444, 12.728, 20.245], [-22.329, 12.141, 17.601], [-21.493, 15.132, 21.285], [-21.749, 14.097, 15.321], [-23.627, 16.111, 20.0], [-24.144, 14.537, 17.666], [-23.649, 18.505, 21.108], [-23.513, 17.058, 15.367], [-15.437, 9.388, 20.11], [-15.329, 8.308, 17.313], [-15.566, 11.413, 21.917], [-15.976, 10.765, 16.195], [-17.387, 12.72, 20.514], [-18.03, 11.661, 17.942], [-17.659, 15.162, 21.468], [-17.682, 14.0, 16.457], [-19.519, 16.176, 19.81], [-19.196, 16.259, 16.91], [-19.481, 18.446, 21.225], [-20.308, 18.687, 15.254], [0.408, 0.13, 14.244], [-4.527, 1.363, 14.459], [-9.406, 2.831, 14.345], [-14.314, 4.098, 14.286], [-3.09, 5.967, 14.371], [-7.906, 7.415, 14.458], [-12.867, 8.656, 14.326], [-1.246, 3.192, 14.386], [-6.131, 4.354, 14.457], [-11.075, 5.731, 14.46], [-15.987, 7.137, 14.432], [-4.665, 8.895, 14.446], [-9.588, 10.206, 14.263], [-12.496, 1.142, 14.243], [-15.52, 9.543, 12.673], [-2.378, 0.772, 12.662], [-7.237, 2.205, 12.639], [-12.097, 3.637, 12.633], [-17.03, 5.256, 12.637], [-5.778, 6.715, 12.754], [-10.636, 8.071, 12.709], [-14.48, 1.945, 12.521], [-3.443, 3.544, 12.716], [-8.316, 5.045, 12.74], [-13.179, 6.397, 12.66], [-1.993, 8.01, 12.705], [-6.846, 9.479, 12.749], [-9.694, 0.449, 12.601], [-13.166, 8.924, 11.284], [-18.032, 10.411, 11.284], [-4.866, 1.487, 11.284], [-9.732, 2.974, 11.284], [-14.597, 4.462, 11.284], [-3.435, 5.949, 11.284], [-8.3, 7.436, 11.284], [-12.069, 1.239, 11.284], [-0.906, 2.727, 11.284], [-5.772, 4.214, 11.284], [-10.638, 5.701, 11.284], [-15.504, 7.188, 11.284], [-4.341, 8.676, 11.284], [-9.207, 10.163, 11.284], [-10.733, 8.18, 9.783], [-15.599, 9.667, 9.783], [-2.433, 0.744, 9.783], [-7.299, 2.231, 9.783], [-12.164, 3.718, 9.783], [-17.03, 5.205, 9.783], [-5.868, 6.693, 9.783], [-9.636, 0.496, 9.783], [-14.502, 1.983, 9.783], [-3.339, 3.47, 9.783], [-8.205, 4.958, 9.783], [-13.071, 6.445, 9.783], [-1.908, 7.932, 9.783], [-6.774, 9.419, 9.783], [-8.3, 7.436, 8.334], [-13.166, 8.924, 8.334], [-18.032, 10.411, 8.334], [-4.866, 1.487, 8.334], [-9.732, 2.974, 8.334], [-14.597, 4.462, 8.334], [-3.435, 5.949, 8.334], [-9.207, 10.163, 8.334], [-12.069, 1.239, 8.334], [-0.906, 2.727, 8.334], [-5.772, 4.214, 8.334], [-10.638, 5.701, 8.334], [-15.504, 7.188, 8.334], [-4.341, 8.676, 8.334], [-5.868, 6.693, 7.0], [-10.733, 8.18, 7.0], [-15.599, 9.667, 7.0], [-2.433, 0.744, 7.0], [-7.299, 2.231, 7.0], [-12.164, 3.718, 7.0], [-17.03, 5.205, 7.0], [-6.774, 9.419, 7.0], [-9.636, 0.496, 7.0], [-14.502, 1.983, 7.0], [-3.339, 3.47, 7.0], [-8.205, 4.958, 7.0], [-13.071, 6.445, 7.0], [-1.908, 7.932, 7.0]]}, "structure_after_dft": {"cell_A": [[-2.004, 10.411, 0.0], [-16.029, 0.0, 0.0], [0.0, 0.0, 28.917]], "symbols": ["In", "In", "Se", "Se", "In", "In", "Se", "Se", "In", "In", "Se", "Se", "In", "In", "Se", "Se", "In", "In", "Se", "Se", "In", "In", "Se", "Se", "In", "In", "Se", "Se", "In", "In", "Se", "Se", "In", "In", "Se", "Se", "In", "In", "Se", "Se", "In", "In", "Se", "Se", "In", "In", "Se", "Se", "Ti", "Ti", "Ti", "Ti", "Ti", "Ti", "Ti", "Ti", "Ti", "Ti", "Ti", "Ti", "Ti", "Ti", "Ti", "Ti", "Ti", "Ti", "Ti", "Ti", "Ti", "Ti", "Ti", "Ti", "Ti", "Ti", "Ti", "Ti", "Ti", "Ti", "Ti", "Ti", "Ti", "Ti", "Ti", "Ti", "Ti", "Ti", "Ti", "Ti", "Ti", "Ti", "Ti", "Ti", "Ti", "Ti", "Ti", "Ti", "Ti", "Ti", "Ti", "Ti", "Ti", "Ti", "Ti", "Ti", "Ti", "Ti", "Ti", "Ti", "Ti", "Ti", "Ti", "Ti", "Ti", "Ti", "Ti", "Ti", "Ti", "Ti", "Ti", "Ti", "Ti", "Ti", "Ti", "Ti", "Ti", "Ti", "Ti", "Ti", "Ti", "Ti", "Ti", "Ti"], "positions_A": [[-27.392, 9.267, 20.222], [-28.304, 8.644, 17.615], [-27.203, 11.476, 21.611], [-28.033, 10.941, 15.305], [-29.341, 12.64, 20.558], [-30.065, 11.114, 17.963], [-29.457, 15.064, 21.606], [-29.874, 13.844, 15.275], [-31.285, 16.279, 20.027], [-31.225, 13.875, 18.092], [-31.361, 18.443, 21.546], [-31.614, 16.722, 15.285], [-23.417, 9.137, 19.152], [-23.066, 9.497, 16.192], [-23.486, 11.303, 20.781], [-24.952, 12.445, 15.327], [-25.517, 12.74, 19.89], [-27.584, 13.279, 17.822], [-25.386, 14.933, 21.423], [-26.643, 15.493, 15.455], [-27.435, 15.875, 20.04], [-29.119, 16.182, 17.62], [-27.172, 18.412, 20.816], [-28.293, 18.452, 15.348], [-19.324, 9.252, 19.928], [-20.305, 9.313, 17.315], [-19.441, 11.429, 21.401], [-19.858, 11.338, 15.284], [-21.31, 12.625, 20.0], [-22.183, 12.056, 17.413], [-21.379, 14.981, 21.15], [-21.762, 14.136, 15.321], [-23.499, 16.016, 19.89], [-24.021, 14.652, 17.459], [-23.54, 18.48, 20.786], [-23.506, 17.057, 15.378], [-15.189, 9.325, 20.13], [-15.021, 7.356, 17.656], [-15.408, 11.461, 21.736], [-15.19, 9.414, 15.282], [-17.306, 12.414, 20.114], [-17.132, 11.281, 17.41], [-17.427, 14.963, 20.925], [-17.606, 13.954, 16.502], [-19.487, 16.043, 19.624], [-19.32, 16.063, 16.788], [-19.338, 18.363, 20.973], [-20.316, 18.614, 15.343], [0.519, 0.116, 14.45], [-4.527, 1.421, 14.428], [-9.367, 2.842, 14.498], [-14.354, 4.072, 14.269], [-3.091, 5.956, 14.326], [-7.902, 7.319, 14.46], [-12.809, 8.659, 14.475], [-1.16, 3.318, 14.463], [-6.164, 4.351, 14.473], [-11.034, 5.744, 14.508], [-15.968, 7.054, 14.438], [-4.609, 8.898, 14.394], [-9.607, 10.252, 14.318], [-12.364, 1.207, 14.27], [-15.501, 9.544, 12.718], [-2.325, 0.807, 12.744], [-7.23, 2.214, 12.729], [-12.065, 3.68, 12.692], [-17.043, 5.275, 12.649], [-5.791, 6.697, 12.752], [-10.629, 8.118, 12.742], [-14.471, 1.912, 12.628], [-3.432, 3.527, 12.745], [-8.357, 5.017, 12.782], [-13.174, 6.406, 12.714], [-1.991, 8.034, 12.75], [-6.87, 9.482, 12.881], [-9.708, 0.459, 12.703], [-13.166, 8.924, 11.331], [-18.032, 10.411, 11.331], [-4.866, 1.487, 11.331], [-9.732, 2.974, 11.331], [-14.597, 4.462, 11.331], [-3.435, 5.949, 11.331], [-8.3, 7.436, 11.331], [-12.069, 1.239, 11.331], [-0.906, 2.727, 11.331], [-5.772, 4.214, 11.331], [-10.638, 5.701, 11.331], [-15.504, 7.188, 11.331], [-4.341, 8.676, 11.331], [-9.207, 10.163, 11.331], [-10.733, 8.18, 9.883], [-15.599, 9.667, 9.883], [-2.433, 0.744, 9.883], [-7.299, 2.231, 9.883], [-12.164, 3.718, 9.883], [-17.03, 5.205, 9.883], [-5.868, 6.693, 9.883], [-9.636, 0.496, 9.883], [-14.502, 1.983, 9.883], [-3.339, 3.47, 9.883], [-8.205, 4.958, 9.883], [-13.071, 6.445, 9.883], [-1.908, 7.932, 9.883], [-6.774, 9.419, 9.883], [-8.3, 7.436, 8.463], [-13.166, 8.924, 8.463], [-18.032, 10.411, 8.463], [-4.866, 1.487, 8.463], [-9.732, 2.974, 8.463], [-14.597, 4.462, 8.463], [-3.435, 5.949, 8.463], [-9.207, 10.163, 8.463], [-12.069, 1.239, 8.463], [-0.906, 2.727, 8.463], [-5.772, 4.214, 8.463], [-10.638, 5.701, 8.463], [-15.504, 7.188, 8.463], [-4.341, 8.676, 8.463], [-5.868, 6.693, 7.116], [-10.733, 8.18, 7.116], [-15.599, 9.667, 7.116], [-2.433, 0.744, 7.116], [-7.299, 2.231, 7.116], [-12.164, 3.718, 7.116], [-17.03, 5.205, 7.116], [-6.774, 9.419, 7.116], [-9.636, 0.496, 7.116], [-14.502, 1.983, 7.116], [-3.339, 3.47, 7.116], [-8.205, 4.958, 7.116], [-13.071, 6.445, 7.116], [-1.908, 7.932, 7.116]]}}, {"contact_thickness": "7 planes", "contact_strains": [0.0166, -0.0003], "area_A2": 166.87, "weight": 0.5, "values": {"electron_barrier_eV": 0.993, "hole_barrier_eV": 1.419, "work_function_of_slab_underside_eV": 3.316, "vacuum_level_change_on_adding_sheet_eV": 1.938, "rigid_work_of_separation_J_per_m2": 5.9, "spacing_between_outer_planes_A": 1.016}, "largest_force_eV_per_A": 0.024, "structure_from_learned_potential": {"cell_A": [[-2.004, 10.411, 0.0], [-16.029, 0.0, 0.0], [0.0, 0.0, 30.4]], "symbols": ["In", "In", "Se", "Se", "In", "In", "Se", "Se", "In", "In", "Se", "Se", "In", "In", "Se", "Se", "In", "In", "Se", "Se", "In", "In", "Se", "Se", "In", "In", "Se", "Se", "In", "In", "Se", "Se", "In", "In", "Se", "Se", "In", "In", "Se", "Se", "In", "In", "Se", "Se", "In", "In", "Se", "Se", "Ti", "Ti", "Ti", "Ti", "Ti", "Ti", "Ti", "Ti", "Ti", "Ti", "Ti", "Ti", "Ti", "Ti", "Ti", "Ti", "Ti", "Ti", "Ti", "Ti", "Ti", "Ti", "Ti", "Ti", "Ti", "Ti", "Ti", "Ti", "Ti", "Ti", "Ti", "Ti", "Ti", "Ti", "Ti", "Ti", "Ti", "Ti", "Ti", "Ti", "Ti", "Ti", "Ti", "Ti", "Ti", "Ti", "Ti", "Ti", "Ti", "Ti", "Ti", "Ti", "Ti", "Ti", "Ti", "Ti", "Ti", "Ti", "Ti", "Ti", "Ti", "Ti", "Ti", "Ti", "Ti", "Ti", "Ti", "Ti", "Ti", "Ti", "Ti", "Ti", "Ti", "Ti", "Ti", "Ti", "Ti", "Ti", "Ti", "Ti", "Ti", "Ti", "Ti", "Ti", "Ti", "Ti", "Ti", "Ti", "Ti", "Ti", "Ti", "Ti", "Ti", "Ti", "Ti", "Ti", "Ti", "Ti"], "positions_A": [[-27.509, 9.368, 21.588], [-28.595, 9.177, 18.988], [-27.428, 11.557, 23.089], [-28.092, 10.94, 16.619], [-29.622, 12.814, 22.324], [-29.815, 11.839, 19.62], [-29.585, 15.245, 23.269], [-29.937, 13.802, 16.703], [-31.581, 16.244, 21.772], [-31.295, 14.41, 19.577], [-31.506, 18.591, 22.926], [-31.636, 16.813, 16.733], [-23.498, 9.384, 21.211], [-23.126, 9.259, 18.195], [-23.521, 11.487, 22.921], [-24.885, 12.306, 16.791], [-25.469, 12.864, 21.797], [-26.886, 12.62, 19.201], [-25.588, 15.141, 23.139], [-26.637, 15.408, 16.849], [-27.58, 16.113, 21.695], [-28.735, 15.982, 19.026], [-27.429, 18.598, 22.622], [-28.389, 18.42, 16.828], [-19.518, 9.338, 21.71], [-20.266, 9.572, 18.969], [-19.522, 11.547, 23.167], [-19.896, 11.24, 16.626], [-21.459, 12.776, 21.891], [-22.128, 12.145, 19.169], [-21.521, 15.204, 22.837], [-21.719, 14.048, 16.823], [-23.671, 16.155, 21.535], [-24.083, 14.522, 19.194], [-23.654, 18.529, 22.678], [-23.493, 16.99, 16.858], [-15.45, 9.393, 21.61], [-15.35, 8.307, 18.826], [-15.565, 11.435, 23.4], [-15.984, 10.712, 17.623], [-17.398, 12.712, 21.99], [-17.99, 11.657, 19.412], [-17.676, 15.148, 22.954], [-17.671, 13.998, 17.947], [-19.543, 16.172, 21.304], [-19.224, 16.231, 18.39], [-19.496, 18.449, 22.706], [-20.316, 18.661, 16.711], [0.413, 0.098, 15.689], [-4.431, 1.301, 15.95], [-9.487, 2.855, 15.763], [-14.312, 4.123, 15.772], [-3.09, 5.93, 15.862], [-7.886, 7.398, 15.966], [-12.817, 8.667, 15.829], [-1.238, 3.181, 15.863], [-6.154, 4.253, 16.027], [-11.066, 5.719, 15.937], [-15.983, 7.137, 15.915], [-4.681, 8.851, 15.92], [-9.513, 10.134, 15.714], [-12.478, 1.139, 15.71], [-15.499, 9.54, 14.149], [-2.367, 0.757, 14.113], [-7.163, 2.152, 14.229], [-12.107, 3.644, 14.113], [-17.012, 5.256, 14.117], [-5.762, 6.651, 14.245], [-10.631, 8.037, 14.183], [-14.483, 1.963, 14.0], [-3.459, 3.521, 14.196], [-8.28, 5.004, 14.18], [-13.181, 6.417, 14.141], [-1.985, 7.999, 14.168], [-6.847, 9.428, 14.21], [-9.668, 0.443, 14.068], [-13.166, 8.924, 12.753], [-18.032, 10.411, 12.753], [-4.866, 1.487, 12.753], [-9.732, 2.974, 12.753], [-14.597, 4.462, 12.753], [-3.435, 5.949, 12.753], [-8.3, 7.436, 12.753], [-12.069, 1.239, 12.753], [-0.906, 2.727, 12.753], [-5.772, 4.214, 12.753], [-10.638, 5.701, 12.753], [-15.504, 7.188, 12.753], [-4.341, 8.676, 12.753], [-9.207, 10.163, 12.753], [-10.733, 8.18, 11.282], [-15.599, 9.667, 11.282], [-2.433, 0.744, 11.282], [-7.299, 2.231, 11.282], [-12.164, 3.718, 11.282], [-17.03, 5.205, 11.282], [-5.868, 6.693, 11.282], [-9.636, 0.496, 11.282], [-14.502, 1.983, 11.282], [-3.339, 3.47, 11.282], [-8.205, 4.958, 11.282], [-13.071, 6.445, 11.282], [-1.908, 7.932, 11.282], [-6.774, 9.419, 11.282], [-8.3, 7.436, 9.779], [-13.166, 8.924, 9.779], [-18.032, 10.411, 9.779], [-4.866, 1.487, 9.779], [-9.732, 2.974, 9.779], [-14.597, 4.462, 9.779], [-3.435, 5.949, 9.779], [-9.207, 10.163, 9.779], [-12.069, 1.239, 9.779], [-0.906, 2.727, 9.779], [-5.772, 4.214, 9.779], [-10.638, 5.701, 9.779], [-15.504, 7.188, 9.779], [-4.341, 8.676, 9.779], [-5.868, 6.693, 8.335], [-10.733, 8.18, 8.335], [-15.599, 9.667, 8.335], [-2.433, 0.744, 8.335], [-7.299, 2.231, 8.335], [-12.164, 3.718, 8.335], [-17.03, 5.205, 8.335], [-6.774, 9.419, 8.335], [-9.636, 0.496, 8.335], [-14.502, 1.983, 8.335], [-3.339, 3.47, 8.335], [-8.205, 4.958, 8.335], [-13.071, 6.445, 8.335], [-1.908, 7.932, 8.335], [-3.435, 5.949, 7.0], [-8.3, 7.436, 7.0], [-13.166, 8.924, 7.0], [-18.032, 10.411, 7.0], [-4.866, 1.487, 7.0], [-9.732, 2.974, 7.0], [-14.597, 4.462, 7.0], [-4.341, 8.676, 7.0], [-9.207, 10.163, 7.0], [-12.069, 1.239, 7.0], [-0.906, 2.727, 7.0], [-5.772, 4.214, 7.0], [-10.638, 5.701, 7.0], [-15.504, 7.188, 7.0]]}, "structure_after_dft": {"cell_A": [[-2.004, 10.411, 0.0], [-16.029, 0.0, 0.0], [0.0, 0.0, 30.4]], "symbols": ["In", "In", "Se", "Se", "In", "In", "Se", "Se", "In", "In", "Se", "Se", "In", "In", "Se", "Se", "In", "In", "Se", "Se", "In", "In", "Se", "Se", "In", "In", "Se", "Se", "In", "In", "Se", "Se", "In", "In", "Se", "Se", "In", "In", "Se", "Se", "In", "In", "Se", "Se", "In", "In", "Se", "Se", "Ti", "Ti", "Ti", "Ti", "Ti", "Ti", "Ti", "Ti", "Ti", "Ti", "Ti", "Ti", "Ti", "Ti", "Ti", "Ti", "Ti", "Ti", "Ti", "Ti", "Ti", "Ti", "Ti", "Ti", "Ti", "Ti", "Ti", "Ti", "Ti", "Ti", "Ti", "Ti", "Ti", "Ti", "Ti", "Ti", "Ti", "Ti", "Ti", "Ti", "Ti", "Ti", "Ti", "Ti", "Ti", "Ti", "Ti", "Ti", "Ti", "Ti", "Ti", "Ti", "Ti", "Ti", "Ti", "Ti", "Ti", "Ti", "Ti", "Ti", "Ti", "Ti", "Ti", "Ti", "Ti", "Ti", "Ti", "Ti", "Ti", "Ti", "Ti", "Ti", "Ti", "Ti", "Ti", "Ti", "Ti", "Ti", "Ti", "Ti", "Ti", "Ti", "Ti", "Ti", "Ti", "Ti", "Ti", "Ti", "Ti", "Ti", "Ti", "Ti", "Ti", "Ti", "Ti", "Ti", "Ti", "Ti"], "positions_A": [[-27.417, 9.282, 21.713], [-28.308, 8.631, 19.103], [-27.225, 11.493, 23.098], [-28.03, 10.941, 16.78], [-29.378, 12.648, 22.063], [-30.065, 11.104, 19.461], [-29.481, 15.078, 23.103], [-29.876, 13.841, 16.742], [-31.309, 16.277, 21.516], [-31.216, 13.868, 19.574], [-31.385, 18.45, 23.027], [-31.618, 16.724, 16.765], [-23.448, 9.152, 20.614], [-23.073, 9.508, 17.652], [-23.513, 11.318, 22.244], [-24.953, 12.45, 16.803], [-25.548, 12.758, 21.365], [-27.635, 13.281, 19.312], [-25.413, 14.949, 22.9], [-26.648, 15.485, 16.936], [-27.47, 15.9, 21.534], [-29.144, 16.18, 19.109], [-27.19, 18.435, 22.304], [-28.296, 18.449, 16.83], [-19.348, 9.27, 21.401], [-20.313, 9.316, 18.785], [-19.469, 11.446, 22.874], [-19.854, 11.338, 16.755], [-21.338, 12.643, 21.473], [-22.179, 12.068, 18.878], [-21.406, 15.001, 22.616], [-21.758, 14.139, 16.793], [-23.531, 16.037, 21.365], [-24.031, 14.665, 18.933], [-23.569, 18.502, 22.253], [-23.507, 17.056, 16.855], [-15.211, 9.347, 21.623], [-15.035, 7.37, 19.127], [-15.446, 11.472, 23.243], [-15.186, 9.418, 16.756], [-17.325, 12.432, 21.599], [-17.132, 11.284, 18.902], [-17.459, 14.976, 22.415], [-17.603, 13.95, 17.971], [-19.505, 16.051, 21.093], [-19.318, 16.057, 18.259], [-19.363, 18.374, 22.44], [-20.321, 18.616, 16.817], [0.52, 0.115, 15.92], [-4.53, 1.432, 15.897], [-9.364, 2.838, 15.966], [-14.347, 4.069, 15.741], [-3.092, 5.959, 15.8], [-7.904, 7.308, 15.936], [-12.808, 8.661, 15.95], [-1.153, 3.312, 15.919], [-6.163, 4.352, 15.943], [-11.037, 5.742, 15.99], [-15.968, 7.057, 15.91], [-4.617, 8.901, 15.87], [-9.598, 10.251, 15.8], [-12.356, 1.206, 15.733], [-15.505, 9.539, 14.194], [-2.33, 0.811, 14.218], [-7.234, 2.216, 14.204], [-12.071, 3.684, 14.163], [-17.049, 5.282, 14.119], [-5.801, 6.703, 14.226], [-10.623, 8.114, 14.223], [-14.464, 1.907, 14.097], [-3.424, 3.525, 14.217], [-8.354, 5.016, 14.262], [-13.175, 6.405, 14.194], [-1.991, 8.042, 14.227], [-6.911, 9.489, 14.406], [-9.7, 0.454, 14.178], [-13.166, 8.924, 12.805], [-18.032, 10.411, 12.805], [-4.866, 1.487, 12.805], [-9.732, 2.974, 12.805], [-14.597, 4.462, 12.805], [-3.435, 5.949, 12.805], [-8.3, 7.436, 12.805], [-12.069, 1.239, 12.805], [-0.906, 2.727, 12.805], [-5.772, 4.214, 12.805], [-10.638, 5.701, 12.805], [-15.504, 7.188, 12.805], [-4.341, 8.676, 12.805], [-9.207, 10.163, 12.805], [-10.733, 8.18, 11.345], [-15.599, 9.667, 11.345], [-2.433, 0.744, 11.345], [-7.299, 2.231, 11.345], [-12.164, 3.718, 11.345], [-17.03, 5.205, 11.345], [-5.868, 6.693, 11.345], [-9.636, 0.496, 11.345], [-14.502, 1.983, 11.345], [-3.339, 3.47, 11.345], [-8.205, 4.958, 11.345], [-13.071, 6.445, 11.345], [-1.908, 7.932, 11.345], [-6.774, 9.419, 11.345], [-8.3, 7.436, 9.905], [-13.166, 8.924, 9.905], [-18.032, 10.411, 9.905], [-4.866, 1.487, 9.905], [-9.732, 2.974, 9.905], [-14.597, 4.462, 9.905], [-3.435, 5.949, 9.905], [-9.207, 10.163, 9.905], [-12.069, 1.239, 9.905], [-0.906, 2.727, 9.905], [-5.772, 4.214, 9.905], [-10.638, 5.701, 9.905], [-15.504, 7.188, 9.905], [-4.341, 8.676, 9.905], [-5.868, 6.693, 8.47], [-10.733, 8.18, 8.47], [-15.599, 9.667, 8.47], [-2.433, 0.744, 8.47], [-7.299, 2.231, 8.47], [-12.164, 3.718, 8.47], [-17.03, 5.205, 8.47], [-6.774, 9.419, 8.47], [-9.636, 0.496, 8.47], [-14.502, 1.983, 8.47], [-3.339, 3.47, 8.47], [-8.205, 4.958, 8.47], [-13.071, 6.445, 8.47], [-1.908, 7.932, 8.47], [-3.435, 5.949, 7.123], [-8.3, 7.436, 7.123], [-13.166, 8.924, 7.123], [-18.032, 10.411, 7.123], [-4.866, 1.487, 7.123], [-9.732, 2.974, 7.123], [-14.597, 4.462, 7.123], [-4.341, 8.676, 7.123], [-9.207, 10.163, 7.123], [-12.069, 1.239, 7.123], [-0.906, 2.727, 7.123], [-5.772, 4.214, 7.123], [-10.638, 5.701, 7.123], [-15.504, 7.188, 7.123]]}}], "notes_on_the_results": {"notes": ["in the first cell, the contact's top atoms have rearranged, by up to 0.47 Å over the learned potential's relaxation and DFT's, while the slab's underside was held flat, so the barriers and the step in the vacuum level include any change that this makes in the contact", "in the first cell, the atoms of the sheet's lowest plane lie from 0.86 to 2.09 Å over the contact's top plane, and the barriers are means over places that differ by up to 0.30 eV", "in the second cell, the contact's top atoms have rearranged, by up to 0.47 Å over the learned potential's relaxation and DFT's, while the slab's underside was held flat, so the barriers and the step in the vacuum level include any change that this makes in the contact", "in the second cell, the atoms of the sheet's lowest plane lie from 0.86 to 2.09 Å over the contact's top plane, and the barriers are means over places that differ by up to 0.31 eV", "a bond in the sheet has changed by over 10%, so the barriers only say where the free sheet's edges would lie"]}, "run_times": ["starting structure from the learned potential PET-MAD, 2 runs (132 to 146 atoms): 156 to 167 s each on 16 vCPUs (AMD EPYC).", "r²SCAN+rVV10 relaxation in our DFT code, 4 runs (132 to 146 atoms): 1,875 to 5,478 s each on 60 vCPUs (AMD EPYC, Intel Xeon).", "r²SCAN+rVV10 single point in our DFT code, 2 runs (132 to 146 atoms): 333 to 379 s each on 60 vCPUs (AMD EPYC).", "r²SCAN+rVV10 single points on the whole and its two parts in our DFT code, 2 runs (132 to 146 atoms): 422 to 686 s each on 60 vCPUs (AMD EPYC, Intel Xeon)."]}